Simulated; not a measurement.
{"formula": "LaCuAuGa2", "space_group": "Imm2", "property": "Bader charges", "method": {"name": "r²SCAN, with Bader's analysis of the density", "program": "our DFT code", "known_error": "In our tests on over 100 crystals, our DFT code's and VASP's mean charges of an element differed by 0.01 e in the median, and by about 0.3 e at most, in perchlorates, where our DFT code's match a calculation with all the electrons."}, "notes": ["A Bader charge is not an oxidation state: in a salt it's usually smaller, and in an alloy it also counts how the atoms share the space.", "Our own script averages the atoms' charges, and gives any maximum of the density on a bond between two like atoms of a non-metal or metalloid to those atoms.", "Electrons between the atoms, as in an electride, count as an atom's unless the density has a maximum there.", "The values leave out spin–orbit coupling."], "values": {"mean_charges_e": {"La": 1.59, "Cu": -0.32, "Au": -1.0, "Ga": -0.13}, "mean_basin_volumes_Å3": {"La": 22.2, "Cu": 15.9, "Au": 24.1, "Ga": 18.1}}, "structure": {"cell": {"a": 4.367, "b": 4.402, "c": 10.251}, "sites": [["La", "2a", 0, 0, 0], ["Cu", "2a", 0, 0, 0.3785], ["Au", "2b", 0, 0.5, 0.2465], ["Ga", "2a", 0, 0, 0.6105], ["Ga", "2b", 0, 0.5, 0.7576]], "relaxed_in": "r²SCAN", "starting_structure": "a calculated one from the Alexandria database"}, "ground_state": {"method": "r²SCAN", "program": "our DFT code", "energy_above_hull_meV_per_atom": 76, "magnetic_order": "none"}, "run_times": {"this_property": ["Our DFT code, r²SCAN single point with Bader charges (5 atoms, 864 k-points): 62 s on 4 vCPUs (Intel Xeon)."]}}